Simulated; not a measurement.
{"formula": "Y5Ag4Al", "space_group": "P4/mmm", "property": "orbital make-up of the electronic states", "method": {"name": "r²SCAN, with Löwdin's projections of the states", "program": "our DFT code", "known_error": "In our tests on 61 crystals, our DFT code and VASP agreed within 0.05 eV on a centre and 1 point on a share nine times in ten, but another choice of orbitals often changes a share by 10 to 60% of itself, and typically moves a centre by 0.1 eV, or by 0.3 for an early metal's d and 0.7 for a metal's p."}, "notes": ["Our DFT code projects the states on free atoms' orbitals, made orthogonal by Löwdin's method, and our own script averages over energy, so counts and shares are approximate.", "A shell's centre is the mean energy of the middle 80% of its filled states, over all its element's atoms, and its marks are the means around their 10% and 90% points. Its count includes its share of the bonds, so a formally empty shell has one too.", "Energies are from the Fermi level, and states are counted down to −12 eV, or −17 for Y 4d and Al 3p. A shell may have gaps between its marks, so its centre is a mean and needn't be a level. Weight in a distant band can pull a mark far out, and the centre too.", "Densities of states are of both spins, and are converged to about 5%, except beside narrow peaks and in dips. Those at the Fermi level are averaged over about 0.1 eV, so beside a steep edge they take in its tail.", "The rest of the states lies in shells that aren't named, such as most elements' outer s, or in no orbital, as between the atoms. Most metals' empty p shells aren't projected on, so their neighbours' counts and shares take in part of that weight.", "The d shell of Y is wide enough to take in part of the neighbours' states, so its weight in the filled states and at the Fermi level can be too high."], "structure": {"cell": {"a": 3.61, "c": 18.241}, "sites": [["Y", "1a", 0, 0, 0], ["Y", "2g", 0, 0, 0.1999], ["Y", "2g", 0, 0, 0.4001], ["Ag", "2h", 0.5, 0.5, 0.0985], ["Ag", "2h", 0.5, 0.5, 0.3019], ["Al", "1d", 0.5, 0.5, 0.5]], "relaxed_in": "r²SCAN", "starting_structure": "a calculated one from the Alexandria database"}, "values": {"filled_shells": {"Y 4d": {"electrons_per_atom": 2.1, "centre_eV": -1.93, "lower_mark_eV": -5.2, "upper_mark_eV": -0.3}, "Ag 4d": {"electrons_per_atom": 9.7, "centre_eV": -5.24, "lower_mark_eV": -5.6, "upper_mark_eV": -4.7}, "Al 3p": {"electrons_per_atom": 2.3, "centre_eV": -2.02, "lower_mark_eV": -4.7, "upper_mark_eV": -0.6}}, "states_at_the_fermi_level_per_eV_per_atom": 0.54, "mean_states_per_eV_per_atom_in_ranges_from_the_fermi_level": {"−1.5 to 0 eV": 0.6, "−0.3 to 0 eV": 0.58, "0 to 0.3 eV": 0.6, "0 to 1.5 eV": 0.85}, "shares_at_the_fermi_level_percent": {"Y 4d": 66, "Al 3p": 6, "Ag 4d": 4, "the rest": 25}, "states_at_the_fermi_level_per_eV_per_atom_of_its_element": {"Y 4d": 0.71, "Ag 4d": 0.052, "Al 3p": 0.3}}, "ground_state": {"method": "r²SCAN", "program": "our DFT code", "energy_above_hull_meV_per_atom": 3, "magnetic_order": "none"}, "notes_on_the_results": {"notes": ["Within 1.5 eV of the Fermi level the density of states, per eV and atom and averaged over about 0.1 eV, is highest (1.59) at +0.60 eV. It stays above half of that from +0.28 to +0.78 eV. Within 1.5 eV of the Fermi level it is lowest (0.32) at +0.95 eV."]}, "run_times": {"this_property": ["Our DFT code, r²SCAN single point with density of states (10 atoms, 300 k-points, 1,296-point k-mesh for the density of states): 20 s on 16 vCPUs (AMD EPYC)."]}}